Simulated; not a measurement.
{"material": "GaN with Ca on 12.5% of the cation sites and Hf on 12.5% of the cation sites, stress-free", "wanted": "its permittivity, stiffness and piezoelectric constants", "series": ["GaN with 6 X on cation sites and 6 Hf on cation sites, in a cell of 48 formula units, stress-free: the element X changes", "GaN with 6 Ca on cation sites and 6 X on cation sites, in a cell of 48 formula units, stress-free: the element X changes", "GaN with n Ca on cation sites and n Hf on cation sites, in a cell of 48 formula units, stress-free: the number n changes"], "method": "Plane-wave PAW DFT in our DFT code, at 0 K, in a neutral periodic cell of 48 formula units, Ga36Ca6Hf6N48, with a smooth cutoff centred at 570 eV (510 in HSE06). Structures were searched with the learned potential PET-MAD, and relaxed on the forces of r²SCAN+rVV10. The cations are in one fixed quasi-random arrangement. The cell's a and c are relaxed, and it keeps its hexagonal shape. Values in r²SCAN, PBEsol, LDA and HSE06 are each relaxed again in that functional, on its own lattice. Gaps are between the last filled and the first empty level on four k-points that include Γ, after a search for lower electronic states. Optical permittivities and Born charges are by perturbation theory, on k-points that our DFT code refines. The ions' harmonic response, the stiffness and the Berry phases are by finite differences on a shifted 2×2×2 k-mesh, and in HSE06 on those four points.", "definitions": "Permittivities are relative and at fixed strain, stiffnesses are at fixed field, and piezoelectric constants are the proper ones. All are those of one domain, with no part from moving walls, hopping defects or a change of phase. Axis 3 is c, from a cation to the anion that it bonds along c, and the tensors are averaged about it. d33f = e33/C33 and e31f = e31 − e33·C13/C33 are a clamped film's, kt² = e33²/(e33² + ε₀·ε33·C33), and the sound speed is the longitudinal one at open circuit. The effective polar frequency is that at which one vibration with all the Born charges' strength would give the ions' part of the permittivity. The shifts are means along axis 3, for a field or a strain along it, and linearity is tested only there. Coordinations are Hoppe's effective ones.", "known_errors": ["Mean errors of r²SCAN+rVV10 against measurements at room temperature, with marks that were set beforehand: undoped wurtzites' stiffness, 5% on 15 values (mark 10%); undoped wurtzites' piezoelectric constants, 17% on 6 values (mark 20%); undoped wurtzites' static permittivity, 8% on 5 values (mark 15%); d33 in wurtzite alloys other than AlScN, 57% on 4 values (mark 30%), which misses; their gain in d33, 37% on 6 changes with doping (mark 50%); wurtzites' optical permittivity, 12% on 11 values (mark 10%) and 37% on 5 changes with doping (mark 50%), which misses.", "For GaN alone, the sizes were off by these amounts: static permittivity +0 to +1% (2 values); stiffness −2 to +5% (5 values); optical permittivity +1% (1 value).", "Most alloys' measured values are films' or resonators', and laboratories differ by up to about half, so that error may not all be the method's. Strained films, GaN's piezoelectric constants and hosts other than AlN, GaN and ZnO weren't checked against measurements.", "Against denser k-meshes, in three alloys, the semilocal permittivities, stiffnesses and e33 moved by 0.2% at most, and the shears' e by under 2%.", "In 8 polar cells VASP, along our DFT code's patterns of shifts, differed on average by 12.6% in the ions' part of ε33, 1.2% in e33 and 0.3% in C33.", "In 12 nitride alloys, the standard deviation between two or three quasi-random arrangements was 0 to 8% in e33, 1 to 12% in d33f and 0 to 5% in ε33."], "phases": {"wurtzite": {"static_permittivity_33": {"r²SCAN+rVV10": 12.58, "r²SCAN": 12.68, "PBEsol": 13.4, "LDA": 12.97, "HSE06": 12.35}, "static_permittivity_11": {"r²SCAN+rVV10": 10.69, "r²SCAN": 10.78, "PBEsol": 11.35, "LDA": 10.98, "HSE06": 10.37}, "optical_permittivity_33": {"r²SCAN+rVV10": 5.89, "r²SCAN": 5.87, "PBEsol": 6.47, "LDA": 6.33, "HSE06": 5.47}, "optical_permittivity_11": {"r²SCAN+rVV10": 5.72, "r²SCAN": 5.7, "PBEsol": 6.25, "LDA": 6.13, "HSE06": 5.32}, "e33_C_per_m2": {"r²SCAN+rVV10": 1.37, "r²SCAN": 1.27, "PBEsol": 1.33, "LDA": 1.43, "HSE06": 1.31}, "e31_C_per_m2": {"r²SCAN+rVV10": -0.48, "r²SCAN": -0.44, "PBEsol": -0.47, "LDA": -0.51, "HSE06": -0.45}, "e15_C_per_m2": {"r²SCAN+rVV10": -0.28, "r²SCAN": -0.25, "PBEsol": -0.27, "LDA": -0.29, "HSE06": -0.25}, "d33_pm_per_V": {"r²SCAN+rVV10": 8.6, "r²SCAN": 7.9, "PBEsol": 8.9, "LDA": 9.3, "HSE06": 8.1}, "d31_pm_per_V": {"r²SCAN+rVV10": -3.6, "r²SCAN": -3.3, "PBEsol": -3.7, "LDA": -3.9, "HSE06": -3.3}, "d15_pm_per_V": {"r²SCAN+rVV10": -3.7, "r²SCAN": -3.3, "PBEsol": -3.8, "LDA": -4.0, "HSE06": -3.2}, "d33f_pm_per_V": {"r²SCAN+rVV10": 5.45, "r²SCAN": 5.11, "PBEsol": 5.62, "LDA": 5.7, "HSE06": 5.23}, "e31f_C_per_m2": {"r²SCAN+rVV10": -1.09, "r²SCAN": -0.99, "PBEsol": -1.06, "LDA": -1.17, "HSE06": -1.02}, "thickness_coupling_kt2_percent": {"r²SCAN+rVV10": 6.3, "r²SCAN": 5.5, "PBEsol": 5.9, "LDA": 6.6, "HSE06": 5.9}, "C33_GPa": {"r²SCAN+rVV10": 251, "r²SCAN": 249, "PBEsol": 237, "LDA": 251, "HSE06": 250}, "C11_GPa": {"r²SCAN+rVV10": 271, "r²SCAN": 269, "PBEsol": 257, "LDA": 273, "HSE06": 275}, "C12_GPa": {"r²SCAN+rVV10": 132, "r²SCAN": 128, "PBEsol": 125, "LDA": 135, "HSE06": 128}, "C13_GPa": {"r²SCAN+rVV10": 111, "r²SCAN": 107, "PBEsol": 106, "LDA": 115, "HSE06": 108}, "C44_GPa": {"r²SCAN+rVV10": 74, "r²SCAN": 74, "PBEsol": 69, "LDA": 73, "HSE06": 77}, "sound_speed_along_c_km_per_s": {"r²SCAN+rVV10": 6.54, "r²SCAN": 6.52, "PBEsol": 6.36, "LDA": 6.48, "HSE06": 6.55}, "gap_eV": {"r²SCAN+rVV10": 1.57, "r²SCAN": 1.57, "PBEsol": 1.18, "LDA": 1.35, "HSE06": 2.37}, "lattice_constants_A": {"r²SCAN+rVV10": [3.31, 5.247], "r²SCAN": [3.317, 5.263], "PBEsol": [3.312, 5.253], "LDA": [3.281, 5.203], "HSE06": [3.319, 5.258]}, "what_explains_them_in_r²SCAN+rVV10": {"c_over_a": 1.585, "mean_u": 0.3843, "least_and_most_buckling_of_a_column_A": [0.3, 0.74], "volume_per_cation_site_A3": 24.89, "density_g_per_cm3": 6.246, "by_element": {"Ga": {"coordination": 3.9, "bond_A": 1.957, "bader_charge_e": 1.64, "born_charge_11_33_e": [2.7, 2.8], "shift_against_N_pm_per_MV_per_cm": 0.29, "shift_against_N_pm_per_percent_of_strain": 0.72}, "Hf": {"coordination": 4.0, "bond_A": 2.05, "bader_charge_e": 2.32, "born_charge_11_33_e": [3.46, 3.93], "shift_against_N_pm_per_MV_per_cm": 0.39, "shift_against_N_pm_per_percent_of_strain": 2.28}, "Ca": {"coordination": 4.0, "bond_A": 2.273, "bader_charge_e": 1.45, "born_charge_11_33_e": [2.16, 2.26], "shift_against_N_pm_per_MV_per_cm": 0.4, "shift_against_N_pm_per_percent_of_strain": 2.58}, "N": {"coordination": 3.7, "bond_A": 1.98, "bader_charge_e": -1.7, "born_charge_11_33_e": [-2.73, -2.87]}}, "largest_shear_stress_that_the_held_shape_leaves_GPa": 1.1, "effective_polar_frequency_11_33_per_cm": [506, 459], "ions'_part_of_the_permittivity_33": {"linear": 6.7, "between fields of ±1 MV/cm": 6.7}, "with_the_ions_clamped": {"e33_C_per_m2": -0.79, "C33_GPa": 380}, "ions'_part_of_e33_C_per_m2": {"linear": 2.16, "between strains of ±0.5%": 2.16}}}}, "changes": {"from": "GaN, stress-free", "the wurtzite phase's static permittivity along c": {"r²SCAN+rVV10": 2.04, "r²SCAN": 2.05, "PBEsol": 2.21, "LDA": 2.27, "HSE06": 2.07, "methods_agree_on_the_sign": "yes"}, "the wurtzite phase's e33, in C/m²": {"r²SCAN+rVV10": 0.58, "r²SCAN": 0.54, "PBEsol": 0.58, "LDA": 0.62, "HSE06": 0.54, "methods_agree_on_the_sign": "yes"}, "the wurtzite phase's d33 with its plane clamped, in pm/V": {"r²SCAN+rVV10": 3.49, "r²SCAN": 3.29, "PBEsol": 3.66, "LDA": 3.72, "HSE06": 3.31, "methods_agree_on_the_sign": "yes"}, "the wurtzite phase's thickness coupling kt², in %": {"r²SCAN+rVV10": 4.7, "r²SCAN": 4.1, "PBEsol": 4.4, "LDA": 4.9, "HSE06": 4.3, "methods_agree_on_the_sign": "yes"}, "the wurtzite phase's C33, in GPa": {"r²SCAN+rVV10": -153, "r²SCAN": -150, "PBEsol": -145, "LDA": -158, "HSE06": -151, "methods_agree_on_the_sign": "yes"}}, "r²SCAN+rVV10_structure_of_the_wurtzite_phase": {"cell_A": [[9.929, 0.0, 0.0], [0.0, 11.465, 0.0], [0.0, 0.0, 10.494]], "fractional_positions": {"Ga": "0.9965 0.0006 0.9976; 0.1608 0.2531 0.0008; 0.0007 0.1622 0.2512; 0.1595 0.4095 0.2510; 0.9959 0.9996 0.5035; 0.1537 0.2552 0.5026; 0.9951 0.1686 0.7487; 0.1556 0.4165 0.7481; 0.9983 0.4977 0.9956; 0.9975 0.6696 0.2587; 0.1582 0.9246 0.2600; 0.9933 0.5003 0.5072; 0.1525 0.7539 0.5066; 0.9906 0.6647 0.7445; 0.1605 0.9147 0.7459; 0.3287 0.1734 0.2613; 0.5041 0.4096 0.2608; 0.5089 0.2487 0.5019; 0.3268 0.4935 0.0115; 0.5065 0.7438 0.9978; 0.5083 0.9265 0.2602; 0.5146 0.7517 0.5023; 0.5037 0.9053 0.7463; 0.8366 0.2482 0.9945; 0.6710 0.1585 0.2583; 0.6741 0.9960 0.5071; 0.8346 0.2442 0.5050; 0.6729 0.1657 0.7426; 0.8372 0.4146 0.7500; 0.6708 0.5011 0.9962; 0.8345 0.7506 0.9945; 0.8358 0.9241 0.2554; 0.6787 0.5010 0.5079; 0.8372 0.7543 0.5042; 0.6801 0.6691 0.7473; 0.8420 0.9155 0.7488", "Hf": "0.1494 0.7497 0.9985; 0.5036 0.2602 0.0074; 0.3307 0.6708 0.2362; 0.3257 0.4956 0.4863; 0.8384 0.4112 0.2469; 0.6733 0.6713 0.2467", "Ca": "0.3327 0.0002 0.0002; 0.3351 0.9997 0.4856; 0.3263 0.1624 0.7366; 0.5033 0.4186 0.7428; 0.3356 0.6758 0.7541; 0.6699 0.9978 0.9829", "N": "0.9989 0.0027 0.1875; 0.1597 0.2498 0.1904; 0.9970 0.1641 0.4375; 0.1445 0.4172 0.4337; 0.9995 0.0060 0.6892; 0.1364 0.2626 0.6834; 0.9991 0.1667 0.9395; 0.1626 0.4194 0.9426; 0.0055 0.5061 0.1869; 0.1532 0.7575 0.1957; 0.9942 0.6618 0.4421; 0.1383 0.9058 0.4376; 0.9952 0.5016 0.6925; 0.1398 0.7544 0.6889; 0.9864 0.6555 0.9351; 0.1457 0.9111 0.9345; 0.3327 0.0036 0.2282; 0.5058 0.2478 0.2064; 0.3290 0.2036 0.4421; 0.5168 0.4204 0.4459; 0.3329 0.9689 0.7006; 0.5211 0.2380 0.6776; 0.3307 0.1941 0.9534; 0.4983 0.4325 0.9641; 0.3323 0.4888 0.2099; 0.5045 0.7590 0.1912; 0.3311 0.6754 0.4365; 0.5301 0.9041 0.4382; 0.3059 0.4931 0.6705; 0.5294 0.7474 0.6798; 0.3294 0.6612 0.9900; 0.4978 0.8876 0.9267; 0.6709 0.0006 0.2017; 0.8342 0.2415 0.1870; 0.6730 0.1629 0.4422; 0.8351 0.4118 0.4409; 0.6752 0.9972 0.6966; 0.8348 0.2515 0.6898; 0.6716 0.1903 0.9280; 0.8351 0.4152 0.9455; 0.6654 0.4972 0.1913; 0.8434 0.7565 0.1878; 0.6782 0.6623 0.4384; 0.8360 0.9159 0.4425; 0.6953 0.5114 0.6877; 0.8368 0.7538 0.6885; 0.6727 0.6625 0.9452; 0.8560 0.9031 0.9317"}}, "run_times": ["one phase's search with PET-MAD, and its r²SCAN+rVV10 relaxations in our DFT code, 2 runs (96 atoms): 184 to 212 s each on 8 vCPUs (AMD EPYC).", "r²SCAN+rVV10 relaxations and responses to fields and strains, for 1 phase, in our DFT code (96 atoms): 166 s on one H200.", "the phases relaxed again in r²SCAN, in our DFT code, with steps from PET-MAD (96 atoms): 42 s on 8 vCPUs (AMD EPYC).", "r²SCAN relaxations and responses to fields and strains, for 1 phase, in our DFT code (96 atoms): 88 s on one H200.", "the phases relaxed again in PBEsol, in our DFT code, with steps from PET-MAD (96 atoms): 44 s on 8 vCPUs (AMD EPYC).", "PBEsol relaxations and responses to fields and strains, for 1 phase, in our DFT code (96 atoms): 83 s on one H200.", "the phases relaxed again in LDA, in our DFT code, with steps from PET-MAD (96 atoms): 46 s on 8 vCPUs (AMD EPYC).", "LDA relaxations and responses to fields and strains, for 1 phase, in our DFT code (96 atoms): 73 s on one H200.", "HSE06 relaxations and responses to fields and strains, for 1 phase, in our DFT code (96 atoms): 290 s on one H200."]}